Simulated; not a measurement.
{"formula": "Ba2AuIn12", "space_group": "P4/nbm", "property": "Bader charges", "method": {"name": "r²SCAN, with Bader's analysis of the density", "program": "our DFT code", "known_error": "In our tests on over 100 crystals, our DFT code's and VASP's mean charges of an element differed by 0.01 e in the median, and by about 0.3 e at most, in perchlorates, where our DFT code's match a calculation with all the electrons."}, "notes": ["Sites are numbered by element in the order of the structure's list, and are given only where an element's atoms differ by 0.05 e or more.", "A Bader charge is not an oxidation state: in a salt it's usually smaller, and in an alloy it also counts how the atoms share the space.", "Our own script averages the atoms' charges, and gives any maximum of the density on a bond between two like atoms of a non-metal or metalloid to those atoms.", "Electrons between the atoms, as in an electride, count as an atom's unless the density has a maximum there.", "The values leave out spin–orbit coupling."], "values": {"mean_charges_e": {"Ba": 1.22, "Au": -1.09, "In": -0.11}, "charges_of_unlike_sites_e": {"In1": -0.48, "In2": -0.37, "In3": 0.16, "In4": -0.08}, "mean_basin_volumes_Å3": {"Ba": 29.4, "Au": 26.7, "In": 28.4}}, "structure": {"origin_choice": 2, "cell": {"a": 6.914, "c": 17.814}, "sites": [["Ba", "4h", 0.75, 0.25, 0.2462], ["Au", "2c", 0.75, 0.25, 0], ["In", "4g", 0.25, 0.25, 0.1805], ["In", "4g", 0.25, 0.25, 0.341], ["In", "8m", 0, 1, 0.0856], ["In", "8m", 0.0724, 0.9276, 0.4291]], "relaxed_in": "r²SCAN", "starting_structure": "a calculated one from the Alexandria database"}, "ground_state": {"method": "r²SCAN", "program": "our DFT code", "energy_above_hull_meV_per_atom": 14, "magnetic_order": "none"}, "run_times": {"this_property": ["Our DFT code, r²SCAN single point with Bader charges (30 atoms, 100 k-points): 39 s on 16 vCPUs (Intel Xeon)."]}}